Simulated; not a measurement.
{"formula": "Ta3Fe", "space_group": "P4/mmm", "property": "altermagnetism and spin splitting", "method": {"name": "r²SCAN", "program": "dft", "known_error": "Its classing of a given order agreed with a second analysis for all 137 antiferromagnets in our tests, so it is as sure as the calculated order and structure."}, "notes": ["The values leave out spin–orbit coupling.", "The remaining notes are on the crystal's structure and ground state.", "r²SCAN puts the magnetic metals Cr, Fe and Co too low in energy beside many of their compounds, so one that has been made can seem unstable, most of all where that element is among its competing phases.", "r²SCAN can give a metal moments that are too large, or that the real one lacks, and can choose the wrong order."], "caution": "The crystal's structure or ground state is in some doubt; see the notes after the results.", "values": {"is_altermagnet": false, "largest_spin_moment_within_a_sphere_μB": 1.72}, "structure": {"cell": {"a": 3.167, "c": 6.493}, "sites": [["Ta", "1a", 0, 0, 0], ["Ta", "2h", 0.5, 0.5, 0.268], ["Fe", "1b", 0, 0, 0.5]], "relaxed_in": "r²SCAN", "starting_structure": "a calculated one from the Alexandria database"}, "ground_state": {"method": "r²SCAN", "program": "dft", "energy_above_hull_meV_per_atom": 44, "magnetic_order": "antiferromagnetic"}, "notes_on_the_results": {"notes": ["In the calculated order, spins are parallel out to 6.33 Å, and opposed in all of the Fe–Fe pairs at 6.49 Å and in none at 7.08 Å. The real crystal's pattern can be another.", "It isn't an altermagnet, since a translation takes one spin's atoms to the other's, which makes the two spins' bands the same at every k-point. None of the orders that were searched is one.", "The remaining notes are on the crystal's structure and ground state.", "Learned potentials relaxed some other structures of this formula and put them higher, and DFT didn't calculate them, so one may still be lower."]}}